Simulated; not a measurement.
{"property": "hyperfine couplings of a paramagnetic defect, as ESR and ENDOR would see them", "host": "monoclinic HfO₂", "formula": "HfO2", "defect": "S on a site of O next to S on a site of O", "symbol": "S_O–S_O", "charge": -1, "spin_S": "1/2", "lies_on": "site 2 of O's 2 kinds (3 Hf at a mean 2.08 Å in the crystal) and site 2 of O's 2 kinds (3 Hf at a mean 2.08 Å in the crystal)", "method": "Every coupling is calculated by DFT, and not measured, in the plane-wave PAW program VASP 6.6.1 (a patched build), with the tensors as in Szász, Hornos, Marsman and Gali (Phys. Rev. B 88, 075202). Each is under its method's name: the screened hybrid HSE06; DD-PBE0, an unscreened hybrid with a share of 1/ε∞ = 0.22 of exact exchange (with ε∞ from r²SCAN in our DFT code); the meta-GGA r²SCAN; or the GGA PBEsol. With less exact exchange a trapped carrier tends to spread further. The cell has 144 sites, on r²SCAN's lattice from our DFT code, with the Γ point alone, a cutoff of 400 eV and the PAW files Hf_sv, O and S_GW. The starting structure and the spin came from an earlier search over sites, shapes and spins, in r²SCAN and HSE06 in our DFT code. HSE06 relaxed it at that spin, aiming at forces under 0.05 eV/Å. Each method was then made self-consistent at that one structure and spin, from HSE06's orbitals. The contact term includes VASP's perturbative term for the core's polarisation at O, which VASP finds with a GGA's potential in every method. It leaves out the frozen core's polarisation at Hf and S. No quadrupole coupling is given for Hf, as the field gradient there depends too much on the PAW file or on spin–orbit coupling. The calculation is scalar-relativistic, with no spin–orbit coupling, and so has no g shift and no orbital term. It has no vibrations either. Nuclear spins, moments and abundances are from EasySpin's table, after Stone (IAEA INDC(NDS)-0658 and 0650).", "lab_check": "Couplings of a host's own d metal, or of a guest like it, with spin in its d shell are hardly checked, and may be as poor as those of other transition metals. For transition-metal guests' own nuclei, the method missed its check against 28 measured couplings: HSE06's median error in a coupling's size was 39%, with 8 within 30%. DD-PBE0's was 39%, r²SCAN's 51% and PBEsol's 48%. Even the 16 d³ and d⁵ ions of V to Fe, which have little orbital moment, were all too small in size in HSE06, by 30 to 57%. The 5 d⁷ and d⁸ ions of Co, Ni and Cu, whose orbital term is left out, were all too large, by 15 to 216%. For nuclei other than transition-metal guests' own, the method passed its check against 73 measured couplings of 45 centres: HSE06's median error in a coupling's size was 7%, with 65 within 30%. DD-PBE0's was 7%, r²SCAN's 10% and PBEsol's 19%. HSE06's median error in 16 measured quadrupole couplings' sizes was 8%, and 58 of 71 centres had the point group of their source's model. Signs weren't checked, and many of the measured values were read from abstracts or from others' tables. Another 8 measured centres have no finished calculation.", "known_error": "In tests in HSE06 on a few centres, the largest coupling of the atom with the most spin changed by up to 7% in a cell twice as large (5 centres, in SiC, AlN, Si₃N₄ and HfO₂), by up to 3% with a higher cutoff and finer grids (9 centres), and by under 1% when relaxed further (10). In the first two of those tests, weaker couplings changed by up to 11% and 6%. All of those were at the Γ point. For five more centres in smaller cells of InGaZnO₄, In₂O₃ and ZnO, three of them at a mean-value point, the higher cutoff and finer grids changed none by over 4%. In narrower gaps the spin reaches further, and the errors are larger: for Se⁺ in Si, in PBEsol, 512 sites on a mesh changed the nearest Si's coupling by about 20%, and a weaker one by over a factor of two. Each PAW file was tested on a few small radicals or free ions, against all-electron X2C in PySCF in the same functional, with the coupling's operator by our own code. Each isotope below has VASP's error in a for the worst test with s-like spin, and for the worst with pure p or d spin, whose a comes from polarisation alone, where there was such a test. Those errors are percentages of the all-electron HSE06 value, and a positive one lies on the side away from zero. With p or d spin, much of r²SCAN's and PBEsol's difference from HSE06 in a is this error in the core's treatment, so b and the atoms' spins compare the functionals more fairly. The field gradients weren't tested in that way. Quadrupole couplings of B, Zn, Ga, Ge and In may be somewhat off. Searching 61 defects again, with three times the random moves, found a lower state at 7 of their 183 stable charges (4%).", "definitions": "Couplings are for H = S·A·I, with the state's whole spin S, and include the sign of the isotope's magnetic moment. The isotropic part a is the contact term. The axial part b is half of the dipolar principal value of largest size, so an axial tensor has a + 2b along its axis and a − b across it. At g = 2, 28.0 MHz splits a line by 1 mT. Vzz is the electric field gradient's principal value of largest size, and η is |Vxx − Vyy|/|Vzz|. In the methods other than HSE06, b and Vzz are from the principal values whose axes lie nearest to HSE06's. An atom's spin is the net spin, in electrons, of all the space that is nearer to it than to any other atom, so a vacancy's is shared among its neighbours. The parts by angular momentum are those within its PAW sphere, which misses much of a diffuse orbital and can take in some of a neighbour's. Places are in Å from the defect's middle. They and the axes are in the Cartesian frame of the primitive cell below. A small v is a vacancy.", "notes": ["Spin lies in the d shell of Hf. Except in high-spin d⁵ and octahedral d³, the missing orbital term can change its couplings by up to a factor of three, or even their sign.", "A list of an atom's neighbours stops at twelve, so more can lie within its range of lengths."], "structure_in_HSE06": {"in_words": "One S lies 0.70 Å from a 3-fold site of O, with 4 Hf at 2.40 to 3.09 Å, 7 O at 2.72 to 3.03 Å and 1 S at 2.91 Å. One S lies 0.90 Å from a 3-fold site of O, with 4 Hf at 2.43 to 2.89 Å, 7 O at 2.65 to 2.93 Å and 1 S at 2.91 Å. Those two atoms are 2.91 Å apart.", "atoms_as_element_x_y_z_spin": ["S -0.57 -1.34 0.09 0.01", "S 0.57 1.34 -0.09 0.01", "Hf -1.68 -3.45 0.36 0.01", "Hf 1.76 -0.80 -0.17 0.28", "Hf -1.74 2.00 0.22 0.00", "Hf -1.06 -1.07 -2.39 0.00", "Hf 0.92 1.53 2.45 0.01", "O -0.60 3.69 -0.36 0.00", "O 2.51 0.36 1.52 0.04", "O -2.67 -2.28 -1.37 0.00", "O 2.08 3.14 1.32 0.00", "O 0.80 -0.29 -2.28 0.00", "O -0.98 -2.86 2.38 0.00", "O -2.29 0.52 -1.20 0.00", "O 2.48 3.00 -1.37 0.00", "Hf 1.76 1.45 -2.72 0.00", "O -0.86 2.51 2.14 0.00", "O 3.13 0.45 -1.20 0.01", "O 1.94 -2.27 1.34 0.08"]}, "spin_on_all_atoms_by_element": {"HSE06": {"Hf": 0.64, "O": 0.34, "S": 0.02}, "DD-PBE0": {"Hf": 0.64, "O": 0.34, "S": 0.02}, "r²SCAN": {"Hf": 0.64, "O": 0.34, "S": 0.02}, "PBEsol": {"Hf": 0.63, "O": 0.35, "S": 0.02}}, "isotopes": {"³³S": {"I": "3/2", "γ/2π_MHz/T": 3.272, "Q_barn": -0.0678, "natural_abundance_percent": 0.76, "tests_on_radicals": {"with s-like spin": {"all_electron_a_in_HSE06_MHz": 230, "VASP's_error_percent": {"HSE06": 1, "r²SCAN": -3, "PBEsol": 3}}, "with pure p spin": {"all_electron_a_in_HSE06_MHz": 34.3, "VASP's_error_percent": {"HSE06": -1, "r²SCAN": -18, "PBEsol": 18}}, "VASP's_error_in_b_in_HSE06_percent": 0}}, "¹⁷⁷Hf": {"I": "7/2", "γ/2π_MHz/T": 1.728, "Q_barn": 3.37, "natural_abundance_percent": 18.6, "tests_on_radicals": {"with pure d spin": "none", "with s-like spin": {"all_electron_a_in_HSE06_MHz": 511, "VASP's_error_percent": {"HSE06": 10, "r²SCAN": 10, "PBEsol": 12}}, "VASP's_error_in_b_in_HSE06_percent": -7}}, "¹⁷O": {"I": "5/2", "γ/2π_MHz/T": -5.774, "Q_barn": -0.0256, "natural_abundance_percent": 0.038, "tests_on_radicals": {"with s-like spin": {"all_electron_a_in_HSE06_MHz": -275, "VASP's_error_percent": {"HSE06": 3, "r²SCAN": 15, "PBEsol": 6}}, "with pure p spin": {"all_electron_a_in_HSE06_MHz": -58.8, "VASP's_error_percent": {"HSE06": 5, "r²SCAN": 69, "PBEsol": 19}}, "VASP's_error_in_b_in_HSE06_percent": 2}}}, "about_the_shells": "No symmetry was imposed on the runs. The approximate point group has those of the crystal's operations that keep the nearby atoms within 0.07 Å (0.2 Å in a flexible network, if its bonds match), and the main spins and their couplings within 15%, in HSE06 or on a mesh if one was run. Spins and tensors are averaged over it, since the supercell and its k-point often have less symmetry than the defect. Where they split like nuclei by more than that, the group found is too low. A shell is the nuclei of one element that lie about as far from the defect's middle and whose principal values match within about 5% of the largest, by symmetry or by chance. Its values are their mean, and its place, neighbours and axis are those of one of them. Only the defect's own atoms, those with the most spin and the most strongly coupled are given, and none that lies nearly as close to the defect's image in the next cell. The values are for one frozen structure, whose spin can be gathered on fewer atoms than ESR finds. A real centre that hops or tunnels between like distortions shows their average, and one on another of the host's sites may differ.", "approximate_point_group": "C1", "shells": [{"nucleus": "³³S", "count": 1, "role": "the defect's own", "place_Å": "-0.57 -1.34 0.09", "from_the_nearest_atom_with_the_most_spin_Å": 2.41, "neighbours": "4 Hf at 2.40 to 3.09 Å and 1 O at 2.72 Å", "spin_on_each_atom": {"HSE06": 0.013, "DD-PBE0": 0.013, "r²SCAN": 0.014, "PBEsol": 0.015}, "spin_in_its_sphere_in_HSE06": {"p": -0.003, "d": 0.004}, "isotropic_a_MHz": {"HSE06": 2.2, "DD-PBE0": 2.27, "r²SCAN": 2.88, "PBEsol": 2.93}, "axial_b_MHz": {"HSE06": -0.28, "DD-PBE0": -0.27, "r²SCAN": -0.29, "PBEsol": -0.26}, "principal_values_in_HSE06_MHz": [2.7, 2.27, 1.65], "axis_of_b_in_HSE06": "0.81 -0.05 -0.58", "quadrupole_coupling_eQVzz/h_MHz": {"HSE06": -6.49, "DD-PBE0": -6.52, "r²SCAN": -6.42, "PBEsol": -6.83}, "η_in_HSE06": 0.75}, {"nucleus": "³³S", "count": 1, "role": "the defect's own", "place_Å": "0.57 1.34 -0.09", "from_the_nearest_atom_with_the_most_spin_Å": 2.45, "neighbours": "4 Hf at 2.43 to 2.89 Å and 4 O at 2.65 to 2.74 Å", "spin_on_each_atom": {"HSE06": 0.007, "DD-PBE0": 0.007, "r²SCAN": 0.008, "PBEsol": 0.008}, "spin_in_its_sphere_in_HSE06": {"p": -0.001, "d": 0.002}, "isotropic_a_MHz": {"HSE06": -1.45, "DD-PBE0": -1.41, "r²SCAN": -1.14, "PBEsol": -1.19}, "axial_b_MHz": {"HSE06": 0.22, "DD-PBE0": 0.23, "r²SCAN": 0.27, "PBEsol": 0.18}, "principal_values_in_HSE06_MHz": [-1.8, -1.54, -1.0], "axis_of_b_in_HSE06": "-0.45 0.81 0.37", "quadrupole_coupling_eQVzz/h_MHz": {"HSE06": 8.35, "DD-PBE0": 8.34, "r²SCAN": 8.03, "PBEsol": 7.49}, "η_in_HSE06": 0.92}, {"nucleus": "¹⁷⁷Hf", "count": 1, "role": "the one with the most spin in HSE06", "place_Å": "1.76 -0.80 -0.17", "neighbours": "5 O at 2.08 to 2.38 Å and 2 S at 2.41 to 2.45 Å", "spin_on_each_atom": {"HSE06": 0.282, "DD-PBE0": 0.277, "r²SCAN": 0.263, "PBEsol": 0.223}, "spin_in_its_sphere_in_HSE06": {"s": 0.003, "p": 0.005, "d": 0.223}, "isotropic_a_MHz": {"HSE06": 38.0, "DD-PBE0": 38.6, "r²SCAN": 39.1}, "axial_b_MHz": {"HSE06": 9.42, "DD-PBE0": 9.59, "r²SCAN": 7.47, "PBEsol": 8.29}, "principal_values_in_HSE06_MHz": [56.8, 29.1, 28.1], "axis_of_b_in_HSE06": "0.97 -0.21 0.13"}, {"nucleus": "¹⁷⁷Hf", "count": 1, "place_Å": "0.87 -3.71 2.46", "from_the_nearest_atom_with_the_most_spin_Å": 4.02, "neighbours": "7 O at 2.04 to 2.20 Å", "spin_on_each_atom": {"HSE06": 0.016, "DD-PBE0": 0.017, "r²SCAN": 0.018, "PBEsol": 0.02}, "spin_in_its_sphere_in_HSE06": {"s": 0.001, "d": 0.015}, "isotropic_a_MHz": {"HSE06": 33.1, "DD-PBE0": 33.6, "r²SCAN": 31.3, "PBEsol": 35.6}, "axial_b_MHz": {"HSE06": -0.83, "DD-PBE0": -0.85, "r²SCAN": -0.81, "PBEsol": -0.86}, "principal_values_in_HSE06_MHz": [34.4, 33.4, 31.4], "axis_of_b_in_HSE06": "-0.48 0.57 0.67"}, {"nucleus": "¹⁷O", "count": 1, "place_Å": "4.86 -1.82 -0.55", "from_the_nearest_atom_with_the_most_spin_Å": 3.28, "neighbours": "3 Hf at 2.00 to 2.13 Å", "spin_on_each_atom": {"HSE06": 0.071, "DD-PBE0": 0.071, "r²SCAN": 0.067, "PBEsol": 0.06}, "spin_in_its_sphere_in_HSE06": {"s": 0.001, "p": 0.018}, "isotropic_a_MHz": {"HSE06": -11.9, "DD-PBE0": -11.7, "r²SCAN": -14.9, "PBEsol": -7.15}, "core's_part_of_a_in_HSE06_MHz": 3.22, "axial_b_MHz": {"HSE06": -4.79, "DD-PBE0": -4.78, "r²SCAN": -4.69, "PBEsol": -3.67}, "principal_values_in_HSE06_MHz": [-21.5, -7.2, -7.07], "axis_of_b_in_HSE06": "-0.62 0.62 0.48", "quadrupole_coupling_eQVzz/h_MHz": {"HSE06": 1.14, "DD-PBE0": 1.09, "r²SCAN": 0.85, "PBEsol": 0.67}, "η_in_HSE06": 0.71}, {"nucleus": "¹⁷⁷Hf", "count": 1, "place_Å": "3.60 -3.24 0.30", "from_the_nearest_atom_with_the_most_spin_Å": 3.09, "neighbours": "7 O at 2.07 to 2.29 Å", "spin_on_each_atom": {"HSE06": 0.198, "DD-PBE0": 0.197, "r²SCAN": 0.188, "PBEsol": 0.168}, "spin_in_its_sphere_in_HSE06": {"s": 0.001, "p": 0.003, "d": 0.168}, "isotropic_a_MHz": {"HSE06": -12.9, "DD-PBE0": -11.6, "r²SCAN": -19.0}, "axial_b_MHz": {"HSE06": 5.95, "DD-PBE0": 6.1, "r²SCAN": 4.98, "PBEsol": 5.68}, "principal_values_in_HSE06_MHz": [-21.5, -16.3, -1.02], "axis_of_b_in_HSE06": "-0.14 0.99 0.08"}, {"nucleus": "¹⁷O", "count": 1, "place_Å": "1.94 -2.27 1.34", "from_the_nearest_atom_with_the_most_spin_Å": 2.11, "neighbours": "4 Hf at 2.11 to 2.26 Å", "spin_on_each_atom": {"HSE06": 0.084, "DD-PBE0": 0.084, "r²SCAN": 0.079, "PBEsol": 0.071}, "spin_in_its_sphere_in_HSE06": {"s": 0.001, "p": 0.022}, "isotropic_a_MHz": {"HSE06": -4.94, "DD-PBE0": -4.83, "r²SCAN": -10.3, "PBEsol": -2.01}, "core's_part_of_a_in_HSE06_MHz": 4.12, "axial_b_MHz": {"HSE06": -6.7, "DD-PBE0": -6.68, "r²SCAN": -6.46, "PBEsol": -5.54}, "principal_values_in_HSE06_MHz": [-18.3, 2.08, 1.44], "axis_of_b_in_HSE06": "0.85 0.47 -0.25", "quadrupole_coupling_eQVzz/h_MHz": {"HSE06": 0.54, "DD-PBE0": 0.52, "r²SCAN": 0.49, "PBEsol": 0.43}, "η_in_HSE06": 0.35}, {"nucleus": "¹⁷⁷Hf", "count": 1, "place_Å": "3.14 -1.14 2.87", "from_the_nearest_atom_with_the_most_spin_Å": 3.35, "neighbours": "7 O at 2.04 to 2.28 Å", "spin_on_each_atom": {"HSE06": 0.058, "DD-PBE0": 0.059, "r²SCAN": 0.057, "PBEsol": 0.064}, "spin_in_its_sphere_in_HSE06": {"p": 0.001, "d": 0.045}, "isotropic_a_MHz": {"HSE06": -8.12, "DD-PBE0": -7.64, "r²SCAN": -11.5, "PBEsol": -3.34}, "axial_b_MHz": {"HSE06": 1.64, "DD-PBE0": 1.72, "r²SCAN": 1.4, "PBEsol": 1.97}, "principal_values_in_HSE06_MHz": [-10.5, -8.99, -4.85], "axis_of_b_in_HSE06": "-0.46 -0.13 0.88"}], "agreement_between_methods": {"about": "Each is against HSE06. The overlap is 1 − Σ|s − s′|/Σ(|s| + |s′|) over all atoms, and is 1 where their spins are the same. The counts and the mean are over the shells above that have a principal value of 5 MHz or more in HSE06, and the mean is of the changes' sizes, in the principal value whose axis lies nearest to that of HSE06's largest. DD-PBE0 has nearly HSE06's share of exact exchange in this host, so their agreement is little test.", "DD-PBE0": {"overlap_of_the_atoms'_spins": 0.99, "shells_with_the_same_sign_of_a": "6 of 6", "same_strongest_shell": true, "mean_change_in_the_largest_principal_value_percent": 2}, "r²SCAN": {"overlap_of_the_atoms'_spins": 0.96, "shells_with_the_same_sign_of_a": "6 of 6", "same_strongest_shell": true, "mean_change_in_the_largest_principal_value_percent": 17}, "PBEsol": {"overlap_of_the_atoms'_spins": 0.88, "shells_with_the_same_sign_of_a": "6 of 6", "same_strongest_shell": true, "mean_change_in_the_largest_principal_value_percent": 25}}, "host_crystal": {"space_group": "P2_1/c", "primitive_cell_Å": ["5.1136 0.0000 -0.0068", "0.0000 5.1816 0.0000", "-0.8647 0.0000 5.2237"], "supercell_matrix": [[-1, 2, -1], [1, 2, 1], [2, -1, -1]], "nearest_image_Å": 12.4}, "run_times": ["a rough start in PBEsol or PBEsol+U, an HSE06 relaxation, and the couplings in HSE06 and then in the three other methods, in VASP (144 atoms): 6,427 s on 16 vCPUs (Intel Xeon)."]}